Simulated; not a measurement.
{"formula": "K2TaVO6", "space_group": "P4mm", "property": "effective masses", "method": {"name": "r²SCAN without spin–orbit coupling or phonons, as the bare bands' conductivity masses, averaged over each edge's carriers at 300 K", "program": "The DFT code and BoltzTraP2 26.3.1"}, "notes": ["A carrier's mass is the harmonic mean over directions.", "The distance to the next band is the least at one k-point, among the states within 0.1 eV of the edge.", "Values are capped at 50 mₑ. A heavier mass is only rough, and the interpolation's noise can make it far too light."], "caution": "Some of these results are doubtful; see the notes after them.", "structure": {"cell": {"a": 5.431, "c": 4.164}, "sites": [["K", "2c", 0.5, 0, 0], ["Ta", "1a", 0, 0, 0.5099], ["V", "1b", 0.5, 0.5, 0.5414], ["O", "1a", 0, 0, 0.9612], ["O", "1b", 0.5, 0.5, 0.9328], ["O", "4d", 0.2577, 0.2577, 0.4702]], "relaxed_in": "r²SCAN", "starting_structure": "a calculated one from the Alexandria database"}, "values": {"electron_mass_mₑ": 0.55, "electron_masses_by_direction_mₑ": {"in the ab plane": 0.37, "along c": 36}, "electron_density_of_states_mass_mₑ": 1.4, "effective_density_of_conduction_states_at_300_K_per_cm3": 4.2e+19, "conduction_bottom_at": "Γ", "distance_to_the_next_conduction_band_eV": 1.23, "hole_mass_mₑ": 1.6, "hole_masses_by_direction_mₑ": {"in the ab plane": 1.1, "along c": "over 50"}, "hole_density_of_states_mass_mₑ": 3.8, "effective_density_of_valence_states_at_300_K_per_cm3": 1.9e+20, "valence_top_at": "Z", "distance_to_the_next_valence_band_eV": 0.55}, "ground_state": {"method": "r²SCAN", "program": "dft", "energy_above_hull_meV_per_atom": 70, "magnetic_order": "none"}, "notes_on_the_results": {"notes": ["Holes, whose edge lies at Z: 1.09 mₑ in the ab plane and 230 along c, with a harmonic mean of 1.63. Their density-of-states mass, with all bands and valleys, is 3.82 mₑ. At the edge's own wavevector, the next band lies 0.63 eV lower. Among the states within 0.1 eV of the edge, that vertical distance falls to about 0.55 eV.", "The gap of these bands, 1.03 eV, is well under HSE06's with spin–orbit coupling, 2.03, so their edges may be other states than the real ones, or have other shapes.", "The remaining notes are on the crystal's structure and ground state.", "The crystal's relaxation moved far from the starting structure.", "At its size, the gap in r²SCAN is typically 20 to 40% too narrow, by our tests, and can be under half the real one."], "on_the_method": {"known_error": "These bands' gap is far from HSE06's, which our tests don't cover, and a light band's mass can then be off by a factor of two or more."}}, "run_times": {"this_property": ["r²SCAN single point with band energies, 2 runs (10 atoms, 72 k-points): 10 s (bands at 58 k-points) and 18 s (bands at 137 k-points) on 4 vCPUs (Intel Xeon).", "r²SCAN single point with band energies, 4 runs (10 atoms, 72 k-points): from 3 s (bands at 192 k-points) to 34 s (bands at 320 k-points) on 16 vCPUs, summing to 55 s.", "BoltzTraP2, band interpolation and Boltzmann transport (10 atoms, 2 bands, 581 irreducible k-points): 29 s on 4 vCPUs (AMD EPYC).", "Together these used 18 vCPU-minutes."]}}